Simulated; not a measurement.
{"material": "amorphous Nb₀.₆Hf₀.₄O₁.₉₇N₀.₂₂ on GaN", "family": "amorphous insulators on GaN and silicon carbide", "design": {"channel": "GaN", "host": "Nb", "guest": "Hf", "share": 0.4, "nitrogen": 0.1}, "what": "one cell of amorphous Nb₀.₆Hf₀.₄O₁.₉₇N₀.₂₂", "formula": "Hf13Nb19N7O63", "method": "Quenched from the melt with the learned potential PET-MAD, which also gave the vibrations, and relaxed with its cell in r²SCAN (our DFT code). The gap with vibrations is from one snapshot, so its difference from the gap at rest is noisy. A gap is at Γ. It passes over one filled level for every 20 anions, and up to as many empty ones that are spread over fewer than ten atoms. The optical permittivity is from r²SCAN in VASP.", "check_against_measurements": {"summary": "Barriers for holes were compared with 18 photoemission values from three groups, mostly of simple oxides on GaN. A change of insulator within one group's values was 0.63 eV off, against 1.03 eV for predicting no change, but among the metal oxides alone it was hardly better than predicting no change. Barriers for electrons failed the same check (1.6 eV off, no better than no change), and oxynitrides, the interface's own dipole and the other properties are unchecked.", "properties": {"barrier for holes": {"bar": "missed, with an error in a change of 0.63 eV, where 0.5 was allowed and predicting no change gives 1.03", "least_change_taken_as_resolved": "0.65 eV"}}, "failed": {"barrier for electrons": "an error in a change of 1.63 eV, against a bar of 0.50 and 1.60 for predicting no change"}}, "known_limit": "Against 12 measured cases on GaN and SiC, ten of this method's conduction edges were within about 0.8 eV, as often high as low. MgO's was about 3 eV too low, and that of an oxide of Al and Ti 1.5 eV too high. So a change in the barrier for electrons between insulators was no better than predicting none.", "caveats": ["By our own rule, a cell is partly crystallised if its cations' strongest Bragg peak is over half a perfect crystal's. Glassy ones have 0.15 to 0.4 of it, and some lie between.", "The hybrid's gaps of these glasses can miss those of real films by about 2 eV either way. Silica's is 9.9 eV against a measured 8.9 (Afanas'ev and Stesmans, 2000), and MgO's barriers on GaN are 2.3 eV for holes and 0.1 for electrons, against a measured 1.2 and 2.8 (Supardan and colleagues, 2019)."], "quench_ps": 14.4, "partly_crystallised": false, "gap_ev": {"r2scan": 2.939, "hse06": 3.779, "dielectric_dependent_pbe0": 4.302, "dielectric_dependent_pbe0_with_vibrations": 4.202}, "cations": {"Hf": {"anions_around": 6.077, "median_bond_angstrom": 2.094}, "Nb": {"anions_around": 5.579, "median_bond_angstrom": 2.001}}, "largest_force_left_ev_angstrom": 0.036, "structure_from_learned_potential": {"lattice_angstrom": [[11.573, 0.0, 0.0], [0.0, 11.573, 0.0], [0.0, 0.0, 11.573]], "sites_fractional": [["Hf", 0.8134, 0.8888, 0.4319], ["Hf", 0.0299, 0.6187, 0.0674], ["O", 0.2504, 0.2923, 0.3901], ["O", 0.4931, 0.3519, 0.2422], ["Nb", 0.6579, 0.3219, 0.6277], ["O", 0.2529, 0.2691, 0.1628], ["O", 0.4433, 0.8389, 0.3121], ["Nb", 0.9156, 0.1568, 0.2768], ["O", 0.5959, 0.4951, 0.0607], ["O", 0.3897, 0.4798, 0.7739], ["Hf", 0.4479, 0.2262, 0.1249], ["N", 0.0749, 0.436, 0.3969], ["O", 0.0318, 0.0677, 0.2115], ["Nb", 0.1262, 0.5185, 0.5271], ["Nb", 0.7278, 0.7106, 0.852], ["Hf", 0.5204, 0.476, 0.9077], ["O", 0.7355, 0.4584, 0.6309], ["O", 0.2396, 0.2757, 0.8123], ["O", 0.7795, 0.1336, 0.1868], ["O", 0.9103, 0.7533, 0.5], ["Hf", 0.4253, 0.4144, 0.4025], ["O", 0.9926, 0.5635, 0.6166], ["O", 0.3826, 0.2636, 0.6317], ["O", 0.1302, 0.7252, 0.1751], ["O", 0.4367, 0.7356, 0.5312], ["O", 0.1883, 0.8589, 0.5929], ["O", 0.678, 0.0636, 0.8885], ["N", 0.4294, 0.1266, 0.8399], ["Hf", 0.539, 0.7248, 0.3982], ["O", 0.1277, 0.1586, 0.9819], ["Nb", 0.185, 0.1006, 0.1223], ["Nb", 0.0715, 0.8144, 0.4867], ["N", 0.4375, 0.0599, 0.4665], ["Nb", 0.2538, 0.1277, 0.8661], ["Nb", 0.8949, 0.1042, 0.5665], ["O", 0.8835, 0.0236, 0.9976], ["O", 0.1488, 0.6654, 0.4655], ["O", 0.1467, 0.9425, 0.0755], ["N", 0.6984, 0.8981, 0.11], ["Nb", 0.1381, 0.0131, 0.6339], ["Nb", 0.2914, 0.6203, 0.8505], ["O", 0.5318, 0.9313, 0.6584], ["O", 0.4967, 0.0949, 0.2237], ["O", 0.1146, 0.0265, 0.8074], ["Nb", 0.0524, 0.8593, 0.1805], ["O", 0.2661, 0.0471, 0.2591], ["O", 0.0393, 0.1619, 0.6374], ["O", 0.842, 0.5354, 0.4235], ["O", 0.6746, 0.8296, 0.3701], ["O", 0.7551, 0.6884, 0.0043], ["Nb", 0.2962, 0.3802, 0.6842], ["O", 0.8701, 0.0568, 0.7413], ["Nb", 0.188, 0.3927, 0.2568], ["Nb", 0.7802, 0.766, 0.1572], ["O", 0.3029, 0.4896, 0.2831], ["O", 0.8972, 0.6071, 0.1835], ["Nb", 0.6141, 0.4968, 0.2215], ["O", 0.6127, 0.826, 0.8146], ["N", 0.9953, 0.9604, 0.545], ["Hf", 0.9135, 0.4707, 0.2864], ["O", 0.2919, 0.0456, 0.7096], ["O", 0.1828, 0.5543, 0.7331], ["O", 0.0247, 0.8037, 0.7934], ["O", 0.6601, 0.7014, 0.5761], ["O", 0.0825, 0.4784, 0.1617], ["O", 0.8895, 0.849, 0.2657], ["O", 0.951, 0.3045, 0.2287], ["Hf", 0.8103, 0.6071, 0.5714], ["Nb", 0.123, 0.2427, 0.492], ["Nb", 0.7332, 0.0452, 0.0559], ["O", 0.3056, 0.4743, 0.5352], ["O", 0.6692, 0.6598, 0.2199], ["O", 0.9476, 0.7897, 0.066], ["O", 0.6077, 0.1501, 0.6957], ["O", 0.5987, 0.1705, 0.0442], ["N", 0.9786, 0.206, 0.4334], ["O", 0.6012, 0.3484, 0.7937], ["O", 0.5529, 0.3454, 0.5097], ["O", 0.4661, 0.3179, 0.9701], ["O", 0.329, 0.1059, 0.0299], ["Nb", 0.563, 0.1958, 0.8745], ["Hf", 0.0226, 0.635, 0.7864], ["Hf", 0.5149, 0.7555, 0.6776], ["O", 0.8355, 0.0589, 0.3965], ["O", 0.7459, 0.4177, 0.2506], ["O", 0.3853, 0.5689, 0.9697], ["O", 0.1379, 0.3593, 0.616], ["O", 0.1024, 0.8752, 0.3452], ["N", 0.524, 0.5492, 0.3595], ["O", 0.1582, 0.6641, 0.9315], ["Hf", 0.9555, 0.954, 0.854], ["Hf", 0.6954, 0.973, 0.7387], ["O", 0.3698, 0.7367, 0.7789], ["O", 0.7614, 0.9727, 0.5769], ["Hf", 0.4476, 0.0843, 0.6373], ["O", 0.2015, 0.0979, 0.5078], ["Nb", 0.4121, 0.0004, 0.3243], ["O", 0.8092, 0.8621, 0.8259], ["O", 0.8399, 0.6479, 0.7489], ["O", 0.9634, 0.5578, 0.9239], ["O", 0.5993, 0.6094, 0.8125], ["O", 0.7824, 0.2309, 0.5777]]}, "structure_after_r2scan": {"lattice_angstrom": [[11.579, 0.247, 0.216], [0.247, 11.553, 0.069], [0.216, 0.069, 11.542]], "sites_fractional": [["Hf", 0.8199, 0.8838, 0.434], ["Hf", 0.0235, 0.6214, 0.0674], ["O", 0.2505, 0.2895, 0.3897], ["O", 0.4909, 0.3531, 0.2421], ["Nb", 0.6578, 0.3262, 0.624], ["O", 0.2571, 0.2693, 0.162], ["O", 0.4651, 0.846, 0.3234], ["Nb", 0.9161, 0.1521, 0.276], ["O", 0.5903, 0.4908, 0.0548], ["O", 0.3861, 0.4809, 0.7709], ["Hf", 0.4455, 0.2344, 0.1256], ["N", 0.0673, 0.4271, 0.3968], ["O", 0.0339, 0.0621, 0.205], ["Nb", 0.1202, 0.5098, 0.5228], ["Nb", 0.723, 0.7137, 0.8641], ["Hf", 0.5161, 0.4788, 0.9051], ["O", 0.7282, 0.4645, 0.6264], ["O", 0.2332, 0.278, 0.8148], ["O", 0.7795, 0.1364, 0.189], ["O", 0.9197, 0.7532, 0.5041], ["Hf", 0.4226, 0.4125, 0.4029], ["O", 0.9886, 0.5552, 0.6209], ["O", 0.3819, 0.2678, 0.6316], ["O", 0.1278, 0.7141, 0.1754], ["O", 0.4459, 0.7284, 0.5353], ["O", 0.1976, 0.8567, 0.5896], ["O", 0.6739, 0.0642, 0.8894], ["N", 0.428, 0.1274, 0.8375], ["Hf", 0.5544, 0.7177, 0.4006], ["O", 0.1317, 0.1523, 0.9863], ["Nb", 0.1981, 0.088, 0.1244], ["Nb", 0.0825, 0.8137, 0.4872], ["N", 0.4499, 0.0715, 0.4626], ["Nb", 0.2532, 0.1277, 0.8659], ["Nb", 0.8959, 0.0998, 0.5654], ["O", 0.8813, 0.0318, 0.9931], ["O", 0.1487, 0.6572, 0.4669], ["O", 0.1693, 0.9323, 0.0821], ["N", 0.7023, 0.9076, 0.1161], ["Nb", 0.1421, 0.0095, 0.6363], ["Nb", 0.2857, 0.6233, 0.8456], ["O", 0.5317, 0.9327, 0.658], ["O", 0.4991, 0.0969, 0.2166], ["O", 0.1129, 0.0195, 0.8088], ["Nb", 0.057, 0.8553, 0.1786], ["O", 0.2699, 0.0489, 0.2673], ["O", 0.0372, 0.1582, 0.6378], ["O", 0.8426, 0.5401, 0.4241], ["O", 0.7031, 0.8093, 0.3477], ["O", 0.7485, 0.6976, 0.0167], ["Nb", 0.2895, 0.3837, 0.6878], ["O", 0.867, 0.0522, 0.7392], ["Nb", 0.1872, 0.3923, 0.257], ["Nb", 0.7738, 0.7743, 0.1759], ["O", 0.2962, 0.4899, 0.2822], ["O", 0.8894, 0.6164, 0.1881], ["Nb", 0.6081, 0.5017, 0.2168], ["O", 0.6085, 0.829, 0.8171], ["N", 0.0017, 0.9588, 0.5443], ["Hf", 0.9092, 0.4709, 0.2833], ["O", 0.2915, 0.0522, 0.7068], ["O", 0.1797, 0.5492, 0.7352], ["O", 0.0207, 0.7991, 0.7812], ["O", 0.6672, 0.7135, 0.5632], ["O", 0.0738, 0.4777, 0.1649], ["O", 0.8983, 0.8553, 0.2672], ["O", 0.9463, 0.3012, 0.2315], ["Hf", 0.813, 0.6086, 0.5744], ["Nb", 0.1225, 0.2382, 0.4923], ["Nb", 0.7323, 0.0561, 0.058], ["O", 0.2994, 0.4718, 0.5342], ["O", 0.6496, 0.6605, 0.2178], ["O", 0.952, 0.7972, 0.0642], ["O", 0.6084, 0.1507, 0.6929], ["O", 0.6019, 0.1844, 0.04], ["N", 0.9862, 0.1937, 0.4296], ["O", 0.5993, 0.3499, 0.7904], ["O", 0.5538, 0.3476, 0.5086], ["O", 0.457, 0.3208, 0.9662], ["O", 0.3358, 0.1013, 0.0306], ["Nb", 0.5585, 0.1976, 0.8706], ["Hf", 0.0163, 0.6304, 0.7866], ["Hf", 0.5154, 0.7576, 0.6806], ["O", 0.8367, 0.0568, 0.3992], ["O", 0.744, 0.4262, 0.2488], ["O", 0.3762, 0.5728, 0.9662], ["O", 0.1357, 0.3554, 0.6165], ["O", 0.1109, 0.8692, 0.3412], ["N", 0.5159, 0.5476, 0.361], ["O", 0.1488, 0.6645, 0.9293], ["Hf", 0.9516, 0.9497, 0.8517], ["Hf", 0.6924, 0.972, 0.7412], ["O", 0.3637, 0.7409, 0.7755], ["O", 0.7641, 0.9683, 0.5787], ["Hf", 0.451, 0.0894, 0.6345], ["O", 0.2061, 0.0928, 0.5076], ["Nb", 0.421, 0.0058, 0.3261], ["O", 0.8043, 0.8615, 0.8368], ["O", 0.8341, 0.6493, 0.7533], ["O", 0.9566, 0.5587, 0.9288], ["O", 0.5963, 0.6148, 0.815], ["O", 0.785, 0.2338, 0.5741]]}, "run_times": ["r²SCAN and HSE06 on the channel's crystal in our DFT code (4 atoms): 11 s on 16 vCPUs (Intel Xeon).", "melt, quench and vibrations of the glass with PET-MAD, 6 runs (102 atoms): 1,365 to 2,168 s each on 4 vCPUs (AMD EPYC, Intel Xeon).", "r²SCAN relaxation of the glass in our DFT code, 6 runs (102 atoms): 364 to 1,121 s each on 16 vCPUs (AMD EPYC, Intel Xeon).", "levels of the glass in our DFT code, once with HSE06 and twice with dielectric-dependent PBE0, 6 runs (102 atoms): 673 to 873 s each on 16 vCPUs (Intel Xeon).", "melt and quench of the insulator on the channel with PET-MAD, 10 runs (282 atoms): 550 to 1,756 s each on 16 vCPUs (AMD EPYC, Intel Xeon).", "r²SCAN relaxation of the stack in our DFT code, 10 runs (372 atoms): 500 to 2,485 s each on 16 vCPUs (AMD EPYC, Intel Xeon)."]}